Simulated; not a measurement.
{"formula": "Cu5As", "space_group": "Cmme", "property": "plasma frequency and Fermi velocity", "method": {"name": "r²SCAN", "program": "The DFT code and BoltzTraP2 26.3.1", "known_error": "In our tests on 28 metals, its plasma frequencies missed the measured ones by 13% in the median and were mostly too high, most of all in the magnets Fe and FeSn, at 1.7 and 2.6 times the measured."}, "notes": ["BoltzTraP2 interpolated the bands from 1690 irreducible k-points. The sums over the Fermi surface are at 300 K, without spin–orbit coupling. The plasma frequency is Drude's, unscreened. All electrons are taken to have one mean free path λ, which isn't calculated. Correlations that make electrons heavier are left out."], "caution": "The crystal's structure or ground state is in some doubt; see the notes after the results.", "values": {"plasma_frequency_eV": 4.83, "rms_fermi_velocity_1e5_m_per_s": 6.11, "resistivity_times_mean_free_path_1e-16_ohm_m2": 14.1, "lowest_plasma_frequency_eV": 4.66, "highest_plasma_frequency_eV": 5.01, "resistivity_times_mean_free_path_along_best_axis_1e-16_ohm_m2": 13.1, "resistivity_times_mean_free_path_along_worst_axis_1e-16_ohm_m2": 15.2}, "structure": {"cell": {"a": 5.154, "b": 7.339, "c": 7.831}, "sites": [["Cu", "4a", 0.25, 0, 0], ["Cu", "4g", 0, 0.25, 0.1782], ["Cu", "4g", 0, 0.25, 0.4986], ["Cu", "8l", 0.25, 0, 0.3403], ["As", "4g", 0, 0.25, 0.8311]], "relaxed_in": "r²SCAN", "starting_structure": "a calculated one from the Alexandria database"}, "ground_state": {"method": "r²SCAN", "program": "dft", "energy_above_hull_meV_per_atom": 51, "magnetic_order": "none"}, "notes_on_the_results": {"notes": ["The plasma frequency is 5.01 eV along b, 4.80 along c and 4.66 along a, with a root mean square of 4.83. On their own k-mesh, these sums have 0.29 states per eV and atom at the Fermi level.", "The resistivity times λ is 13.1 × 10⁻¹⁶ Ω m² along b, 14.0 along c and 15.2 along a, with a harmonic mean of 14.1.", "The remaining notes are on the crystal's structure and ground state.", "Another structure of this formula, one from Alexandria in space group Cmmm, lies 17 meV per atom below the crystal."]}, "run_times": {"this_property": ["r²SCAN single point with band energies, 9 runs (12 atoms, 288 k-points): from 12 s (bands at 100 k-points) to 38 s (bands at 320 k-points) on 16 vCPUs (Intel Xeon), summing to 3.9 min.", "BoltzTraP2, band interpolation and Boltzmann transport, 4 runs (12 atoms, 5 bands): from 5 s (100 irreducible k-points) to 15 s (1,690 irreducible k-points) on 4 vCPUs (AMD EPYC), summing to 31 s.", "Together these used 64 vCPU-minutes."]}}